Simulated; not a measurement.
{"material": "amorphous Hf₉₁Si₉ oxide", "family": "optical oxide films and glasses", "design": {"base": "Hf", "second": "Si", "second_percent": 9, "third": null, "third_percent": 0, "fourth": null, "fourth_percent": 0}, "nominal_atomic_percent": {"Hf": 30.33, "O": 66.67, "Si": 3.0}, "method": "One cell of this glass, which learned potentials quenched from the melt and DFT then relaxed. One cell's values scatter about the glass's. Springs kept the hot anions from pairing. So fast a quench leaves more disorder than a real glass has, and the composition may really crystallise or unmix. VASP then calculated the cells in r²SCAN+rVV10 at one k-point, without spin. A cell counts as relaxed if no force is over 0.15 eV/Å. A learned potential proposes how the ions follow a strain or a field, and directions in which it slides are pinned. That can leave one cell's modulus a fifth too high. The moduli are Voigt's averages, an upper bound. Neighbours are counted within 1.32 times the cation's usual distance to its three nearest anions, and their means are over the cations. The mean bond length averages each kind of bond's median. The formation energy is from the elements' crystals and molecules, whose runs had their own cutoff and k-meshes, with no correction. The electrons' responses are plain r²SCAN's. The spectrum is of independent electrons on a finer mesh, with the empty bands raised by HSE06's shift. Tauc's line is fitted where α is 30,000 to 200,000 per cm, and no gap is given where it ends well below the cells' lowest transitions. The index is at 633 nm, from ε∞ in a finite field, with that spectrum's dispersion.", "check_against_measurements": {"summary": "Against measurements on dense films and bulk glasses of oxides and oxynitrides, this method's mean error, and its root-mean-square error in a change, were: density 1% low and 5% (45 cases); Young's modulus 18% low and 21% (29 cases); index 1% high and 3% (34 cases); dielectric constant κ 3% low and 37% (76 cases); Tauc gap 13% low and 23% (31 cases, and 1 with no value). Over amorphous materials of all sorts, they were 1% high and 2% for 50 bond lengths, and 1% high and 13% for 53 coordination numbers. No formation energy or thermal conductivity was compared.", "properties": {"density": {"bar": "met", "least_change_taken_as_resolved": "12%"}, "Young's modulus": {"bar": "missed, with an error in a change of 21% (23% among films), against a bar of 11% and 64% for predicting no change", "least_change_taken_as_resolved": "26%"}, "refractive index": {"bar": "missed, with an error in a change of 4.1% among films, against a bar of 3.5% and 19% for predicting no change", "least_change_taken_as_resolved": "7%"}, "dielectric constant κ": {"bar": "missed, with an error in a change of 37% (45% among films), against a bar of 15% and 90% for predicting no change", "least_change_taken_as_resolved": "57%"}, "Tauc gap": {"bar": "missed, with an error in a change of 23%, against a bar of 9% and 39% for predicting no change", "least_change_taken_as_resolved": "26%"}, "mean bond length": {"bar": "missed, with an error in a change of 2.7% among films, against a bar of 2% and 22% for predicting no change", "least_change_taken_as_resolved": "4%"}, "mean coordination number": {"bar": "missed, with an error in a change of 13% (15% among films), against a bar of 10% and 69% for predicting no change", "least_change_taken_as_resolved": "17%"}}}, "atoms_in_the_cell": {"Hf": 30, "O": 66, "Si": 3}, "density_g_per_cm3": 8.637, "youngs_modulus_gpa": 154.701, "mean_coordination": 6.152, "mean_bond_length_angstrom": 2.078, "formation_energy_ev_per_atom": -3.667, "bulk_modulus_gpa": 131.828, "shear_modulus_gpa": 59.299, "failures": [], "structure_from_the_learned_potential": {"cubic_cell_side_angstrom": 10.787, "positions_angstrom": {"Hf": [[7.935, 10.646, 10.42], [0.724, 2.951, 8.204], [9.336, 5.303, 8.56], [8.133, 8.405, 2.82], [6.204, 5.517, 8.287], [2.556, 9.422, 5.188], [4.94, 8.395, 3.059], [2.635, 0.395, 2.061], [7.472, 3.129, 10.672], [0.022, 3.105, 1.91], [3.998, 5.913, 5.147], [5.16, 3.234, 2.698], [2.572, 8.486, 10.493], [5.94, 0.032, 5.372], [10.066, 8.241, 10.294], [0.923, 0.438, 10.144], [1.175, 5.31, 10.373], [2.706, 6.018, 2.315], [5.774, 8.019, 10.577], [7.937, 1.438, 2.424], [7.999, 8.379, 7.763], [4.858, 1.03, 10.411], [1.157, 7.156, 7.385], [0.303, 1.202, 4.761], [0.596, 8.632, 2.623], [1.188, 4.222, 5.321], [4.698, 8.407, 7.313], [6.488, 3.12, 5.619], [8.866, 1.343, 7.586], [3.38, 1.422, 7.087]], "O": [[5.943, 10.012, 10.43], [0.589, 8.599, 5.784], [6.264, 7.642, 8.588], [4.166, 10.261, 6.286], [2.655, 8.448, 7.058], [7.37, 1.294, 6.161], [0.554, 5.111, 8.021], [9.289, 3.367, 8.032], [5.109, 4.207, 4.506], [8.701, 8.374, 5.928], [2.572, 4.904, 3.948], [4.735, 1.017, 8.508], [6.516, 7.891, 1.723], [4.095, 1.77, 1.778], [9.766, 8.021, 1.558], [4.278, 8.023, 5.105], [9.994, 7.59, 8.224], [3.828, 10.078, 3.434], [1.382, 4.621, 1.526], [1.475, 9.633, 1.197], [4.146, 4.633, 1.453], [5.184, 5.873, 10.134], [2.146, 1.589, 8.862], [7.925, 6.162, 7.448], [7.65, 4.862, 9.708], [1.014, 9.31, 9.461], [2.084, 7.685, 3.521], [2.173, 5.95, 6.112], [9.701, 1.567, 3.315], [6.859, 3.554, 1.846], [0.296, 3.517, 10.162], [8.444, 10.25, 8.357], [4.817, 1.796, 5.705], [5.301, 3.216, 10.317], [7.96, 4.207, 4.862], [9.833, 0.016, 5.952], [9.063, 2.409, 0.922], [2.968, 4.45, 9.867], [9.908, 10.339, 10.718], [4.067, 8.076, 1.135], [1.53, 7.086, 0.938], [9.798, 9.248, 3.829], [4.521, 6.451, 3.238], [10.068, 6.138, 10.308], [2.35, 3.218, 6.775], [6.38, 1.717, 3.721], [7.724, 1.637, 9.287], [10.347, 5.37, 5.144], [1.3, 10.423, 3.615], [1.924, 6.947, 9.244], [1.151, 2.776, 3.761], [1.143, 1.469, 1.187], [8.065, 8.437, 10.127], [6.673, 1.308, 0.676], [1.93, 0.475, 5.924], [8.408, 6.622, 3.681], [3.178, 10.737, 0.07], [8.062, 10.335, 1.828], [10.55, 1.161, 8.655], [4.149, 8.54, 9.297], [6.058, 3.813, 7.37], [9.665, 4.425, 2.826], [6.423, 9.38, 6.753], [4.845, 6.326, 6.958], [10.754, 2.581, 6.178], [6.541, 9.386, 3.934]], "Si": [[4.363, 4.527, 10.613], [9.048, 5.184, 4.13], [9.919, 9.247, 5.467]]}}, "structure_relaxed_by_dft": {"cubic_cell_side_angstrom": 10.769, "positions_angstrom": {"Hf": [[7.918, 10.622, 10.407], [0.726, 2.945, 8.197], [9.304, 5.303, 8.526], [8.12, 8.394, 2.809], [6.179, 5.511, 8.271], [2.547, 9.398, 5.184], [4.931, 8.385, 3.056], [2.636, 0.392, 2.058], [7.472, 3.126, 10.628], [0.031, 3.1, 1.881], [3.999, 5.902, 5.136], [5.158, 3.234, 2.699], [2.568, 8.476, 10.475], [5.91, 0.031, 5.353], [10.047, 8.228, 10.264], [0.91, 0.44, 10.14], [1.163, 5.314, 10.363], [2.72, 6.009, 2.309], [5.766, 8.003, 10.561], [7.916, 1.454, 2.412], [7.968, 8.368, 7.738], [4.855, 1.026, 10.401], [1.147, 7.137, 7.367], [0.305, 1.203, 4.741], [0.598, 8.618, 2.616], [1.189, 4.214, 5.309], [4.683, 8.393, 7.303], [6.473, 3.105, 5.618], [8.858, 1.328, 7.564], [3.368, 1.407, 7.08]], "O": [[5.921, 9.995, 10.428], [0.585, 8.567, 5.76], [6.247, 7.628, 8.576], [4.149, 10.242, 6.298], [2.642, 8.427, 7.049], [7.348, 1.281, 6.146], [0.55, 5.093, 8.013], [9.269, 3.356, 8.04], [5.107, 4.2, 4.509], [8.677, 8.344, 5.904], [2.578, 4.897, 3.938], [4.738, 1.019, 8.498], [6.504, 7.876, 1.717], [4.095, 1.769, 1.769], [9.751, 8.022, 1.543], [4.276, 8.014, 5.1], [9.968, 7.574, 8.203], [3.837, 10.082, 3.449], [1.379, 4.627, 1.532], [1.463, 9.624, 1.188], [4.149, 4.626, 1.452], [5.168, 5.873, 10.123], [2.143, 1.57, 8.846], [7.888, 6.154, 7.412], [7.635, 4.878, 9.686], [1.017, 9.303, 9.44], [2.107, 7.684, 3.515], [2.171, 5.931, 6.1], [9.681, 1.561, 3.307], [6.863, 3.522, 1.841], [0.305, 3.495, 10.176], [8.443, 10.225, 8.339], [4.797, 1.796, 5.696], [5.303, 3.219, 10.293], [7.953, 4.187, 4.86], [9.819, 0.012, 5.94], [9.055, 2.409, 0.91], [2.952, 4.447, 9.85], [9.891, 10.316, 10.695], [4.051, 8.066, 1.145], [1.526, 7.077, 0.938], [9.781, 9.237, 3.811], [4.534, 6.433, 3.232], [10.042, 6.126, 10.28], [2.341, 3.208, 6.764], [6.352, 1.714, 3.716], [7.714, 1.622, 9.265], [10.326, 5.368, 5.153], [1.297, 10.398, 3.604], [1.903, 6.94, 9.228], [1.167, 2.767, 3.754], [1.143, 1.462, 1.203], [8.041, 8.424, 10.107], [6.672, 1.312, 0.666], [1.921, 0.471, 5.905], [8.389, 6.605, 3.667], [3.178, 10.711, 0.078], [8.047, 10.322, 1.814], [10.534, 1.156, 8.638], [4.137, 8.528, 9.278], [6.057, 3.793, 7.377], [9.662, 4.412, 2.831], [6.408, 9.365, 6.735], [4.828, 6.318, 6.947], [10.732, 2.58, 6.172], [6.541, 9.371, 3.926]], "Si": [[4.352, 4.519, 10.593], [9.031, 5.175, 4.127], [9.895, 9.224, 5.449]]}}, "run_times": ["melt and quench on the learned potential PET-MAD-S 1.6 (with VASP's single points, to correct its pressure), 6 runs (99 atoms): 4,457 to 7,037 s each on 4 vCPUs (AMD EPYC, Intel Xeon).", "r²SCAN+rVV10 relaxation in VASP, 6 runs (99 atoms): 257 to 619 s each on 16 vCPUs (AMD EPYC, Intel Xeon).", "r²SCAN response to a field in VASP, 4 runs (99 atoms): 782 to 2,155 s each on 16 vCPUs (AMD EPYC, Intel Xeon).", "r²SCAN+rVV10 force constants in VASP, 4 runs (99 atoms): 511 to 1,377 s each on 16 vCPUs (AMD EPYC, Intel Xeon).", "r²SCAN+rVV10 elastic constants in VASP, 5 runs (99 atoms): 797 to 1,665 s each on 16 vCPUs (AMD EPYC, Intel Xeon).", "HSE06 levels in VASP, 4 runs (99 atoms): 162 to 368 s each on 16 vCPUs (AMD EPYC, Intel Xeon).", "r²SCAN optical spectrum in VASP, 4 runs (99 atoms): 736 to 934 s each on 16 vCPUs (AMD EPYC).", "r²SCAN+rVV10 elastic constants in VASP, with no result: 864 s on 16 vCPUs (AMD EPYC)."]}